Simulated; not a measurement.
{"formula": "FeSi2", "space_group": "Cmce", "property": "sound speeds, the Debye temperature, and rough estimates of the thermal conductivity", "method": {"name": "Christoffel's equation for sound, starting from the crystal as relaxed in BEEF-vdW", "program": "VASP 6.6.1", "run_in": "BEEF-vdW", "by_quantity": ["Debye temperature, longitudinal speed of sound, transverse speed of sound: BEEF-vdW, from the elastic constants"], "in_general": "The elastic constants, from strained cells in the ground state's own method, give the speeds and the Debye temperature. Cahill's model gives the conductivity of a glass, and Slack's formula a rough one for the crystal, with no scattering calculated and the anharmonicity guessed from Poisson's ratio. In our test on 51 measured crystals, with r²SCAN's elastic constants, Slack's was typically off by a factor of 2.6, either way. The ground state's own program gives the stresses. Our own scripts fit the elastic constants to them, and apply the published formulas."}, "structure": {"cell": {"a": 9.853, "b": 7.764, "c": 7.812}, "sites": [["Fe", "8d", 0.2159, 0, 0], ["Fe", "8f", 0, 0.1918, 0.1866], ["Si", "16g", 0.1266, 0.0456, 0.7264], ["Si", "16g", 0.1283, 0.2257, 0.4493]], "relaxed_in": "BEEF-vdW", "starting_structure": "a measured one from the Crystallography Open Database"}, "values": {"longitudinal_sound_speed_of_a_polycrystal_in_km/s": 8.42, "shear_sound_speed_of_a_polycrystal_in_km/s": 5.1, "Debye_mean_of_the_sound_speeds_in_km/s": 5.64, "highest_sound_speed_in_any_direction_in_km/s": 8.69, "lowest_sound_speed_in_any_direction_in_km/s": 4.96, "acoustic_impedance_of_a_polycrystal_in_MRayl": 41.9, "Debye_temperature_from_the_elastic_constants_in_K": 724, "least_lattice_thermal_conductivity_at_300_K_by_Cahill's_model_in_W/(m_K)": 1.42, "lattice_thermal_conductivity_at_300_K_by_Slack's_formula_in_W/(m_K)": 24.7}, "notes_on_the_results": {"notes": ["Sound, from the elastic constants by VASP's BEEF-vdW: in a polycrystal 8.42 km/s lengthwise and 5.10 in shear, from a bulk modulus of 180 GPa, a shear modulus of 130 GPa and a density of 4.98 g/cm³. Its acoustic impedance is 41.9 MRayl.", "The three waves' speeds in km/s are 8.10, 5.08 and 4.96 along a; 8.67, 5.19 and 5.08 along b; 8.62, 5.19 and 4.96 along c. Over all directions they range from 4.96 to 8.69.", "Debye temperature: 724 K, from a mean speed of 5.64 km/s, which is over the single crystal's directions and weights the slowest waves most.", "Cahill's model gives 1.42 W/(m K) at 300 K for the conductivity that its lattice would have as a glass, which is roughly the least that it could have.", "Slack's formula gives 25 W/(m K) at 300 K, for 24 atoms in the primitive cell and a Grüneisen parameter of 1.32, which is only guessed from Poisson's ratio, 0.21. No scattering of phonons was calculated."]}, "run_times": {"this_calculation": ["The learned potential PET-OMat, finite-difference Hessian to precondition DFT's relaxation, 6 runs (24 atoms): 15 to 20 s each on 4 vCPUs (AMD EPYC), summing to 1.7 min.", "VASP, BEEF-vdW relaxation in a fixed cell for the elastic constants, 6 runs (24 atoms, 192 k-points): from 12 min (3 steps) to 33 min (10 steps) on 32 vCPUs (AMD EPYC), summing to 2.0 h.", "Together these used 64 vCPU-hours."]}}